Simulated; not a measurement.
{"formula": "Ba2In2O5", "space_group": "Ima2", "property": "point defect", "of": {"defect": "interstitial H"}, "method": {"name": "DD-RSH-CAM supercell at one k-point, with the atoms held where r²SCAN left them after a search in PBEsol, and corrected for its size", "program": "VASP 6.6.1, with our DFT code for the band gap and the permittivities, and pydefect 0.10.1 for the correction", "known_error": "Hydrogen's levels were 0.13 eV from measured ones on average in eight semiconductors."}, "notes": ["Charges from +1 to −1 were calculated, in a supercell of 90 atoms whose images lie 12.6 Å apart. There, at one mean-value k-point, away from Γ, VASP relaxed eleven defect structures with PBEsol, and then, with r²SCAN, the best at each charge that the defect held. A relaxation stops, often at its first step in the second functional, once it is predicted to gain under 4 meV more in the first or 8 meV in the second, and that gain is counted. One that runs out of steps may have up to 50 meV left. The size correction (after Kumagai and Oba) uses a static permittivity of 13.0 to 16.7 by axis.", "Only its likeliest places were calculated, so a lower one may have been missed. Only the nearest neighbours are listed, so longer bonds may be left out.", "In our tests on nine oxides of Zn, Cd or main-group metals, DD-RSH-CAM's gap was always wider than the measured one, by 0.7 eV on average. So this gap may be too wide, and levels may lie nearer one edge or both than is given.", "The remaining notes are on the crystal's structure and ground state.", "The gap of an oxide of Zn, Cd, In or tetravalent Sn in r²SCAN is often half the real one."], "caution": "The crystal's structure or ground state is in some doubt; see the notes after the results.", "values": {"host_band_gap_eV": 3.26, "stable_charges": [1, -1], "transition_levels": [{"charges": "+1/-1", "above_valence_band_eV": 2.97, "below_conduction_band_eV": 0.29}]}, "structure": {"cell": {"a": 16.709, "b": 6.135, "c": 5.983}, "sites": [["Ba", "8c", 0.1089, 0.0153, 0], ["In", "4a", 0, 0, 0.4952], ["In", "4b", 0.25, 0.5633, 0.0263], ["O", "4b", 0.25, 0.6332, 0.3687], ["O", "8c", 0.0081, 0.7459, 0.2488], ["O", "8c", 0.1371, 0.0537, 0.4742]], "relaxed_in": "r²SCAN", "starting_structure": "a calculated one from the Materials Project"}, "ground_state": {"method": "r²SCAN", "program": "our DFT code", "energy_above_hull_meV_per_atom": 1, "magnetic_order": "none"}, "notes_on_the_results": {"notes": ["VASP then ran DD-RSH-CAM on three of the defect's structures and on the perfect cell, with the atoms held. Those are the states that were stable in r²SCAN or might become so, and the hybrid hasn't tested any other charge. The valence-band top is the perfect cell's highest level, moved by r²SCAN's step from its k-point to the true top, and the gap of 3.3 eV is DD-RSH-CAM's by our DFT code. DD-RSH-CAM's share of exact exchange falls from 100% at short range to 24% at long range, which is the inverse of the crystal's electronic permittivity, and is half way between at 0.4 Å.", "As the Fermi level rises through the gap, the defect's charge goes from +1 to −1. (+1/−1) lies 2.97 eV above the valence-band top and 0.29 eV below the conduction-band bottom. It takes more than one electron at once (negative U), and there the charge 0 lies 0.27 eV higher by a hydrogen-like estimate.", "Counting from the valence-band top, the study from r²SCAN's energies, in HSE06's gap of 2.2 eV, has (+1/−1) at 1.97 eV. That puts (+1/−1) 0.22 eV below HSE06's conduction-band bottom.", "At a charge of +1, it has 1 O at 0.97 Å. At a charge of −1, it has 2 In at 2.01 to 2.43 Å and 2 Ba at 2.92 Å.", "The remaining notes are on the crystal's structure and ground state.", "Learned potentials relaxed some other structures of this formula and put them higher, and DFT didn't calculate them, so one may still be lower."]}, "run_times": {"this_property": ["Our DFT code, r²SCAN DFPT permittivity and Born charges with their ground state (18 atoms, 72 k-points, further k-points of its own for the field's response): 63 s on 16 vCPUs (AMD EPYC).", "Our DFT code, RPA@r²SCAN dielectric matrix at one q-point with its ground state (18 atoms, 4 k-points, 1,279 empty bands, 150 eV screening cutoff): 43 s on 16 vCPUs (AMD EPYC).", "Our DFT code, DD-RSH-CAM single point (18 atoms, 64 k-points): 3.6 min on 16 vCPUs (AMD EPYC).", "Our DFT code, r²SCAN single point (18 atoms, 32 k-points): 19 s on 4 vCPUs (Intel Xeon Platinum 8375C).", "Our DFT code, HSE06 single point (18 atoms, 64 k-points): 1.8 min on 16 vCPUs (AMD EPYC).", "Our DFT code, r²SCAN single point with band energies (18 atoms, 64 k-points, bands at 4 k-points): 21 s on 4 vCPUs (AMD EPYC).", "Our DFT code, r²SCAN DFPT Γ-point phonons, permittivity and Born charges with their ground state (18 atoms, 72 k-points, further k-points of its own for the field's response): 2.1 min on 16 vCPUs (Intel Xeon).", "pydefect, finite-size charge corrections, 13 runs: 2 to 3 s each on 4 vCPUs, summing to 28 s.", "Its runs, timed or not, include those on the perfect crystal, and the semilocal search for the defect's structures."]}}